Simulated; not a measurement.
{"formula": "AgCu4(AsO4)3", "space_group": "C2/c", "property": "band gap", "method": {"name": "HSE06, without phonons or spin–orbit coupling", "program": "dft", "known_error": "In our tests on nine magnetic oxides of copper, HSE06's gap was always wider than the measured one, by 1.4 eV on average."}, "notes": ["Whether the gap is direct is judged in the zone of the magnetic cell, which is twice as large as the crystal's primitive cell and folds its bands.", "Excitations within a partly filled d shell can absorb light far below this gap.", "The remaining notes are on the crystal's structure and ground state.", "r²SCAN can choose the wrong magnetic order, or give one to a crystal that really has none."], "values": {"band_gap_eV": 3.35, "gap_type": "direct", "least_direct_gap_eV": 3.35, "sizes_of_the_largest_moments_within_atomic_spheres_μB": {"Cu": 0.79}}, "structure": {"cell": {"a": 12.092, "b": 12.411, "c": 7.36, "beta": 118.47}, "sites": [["Ag", "4e", 0, 0.0111, 0.25], ["Cu", "4e", 0, 0.4949, 0.25], ["Cu", "4e", 0, 0.7351, 0.25], ["Cu", "8f", 0.221, 0.1569, 0.6391], ["As", "4e", 0, 0.2756, 0.25], ["As", "8f", 0.2276, 0.1188, 0.1198], ["O", "8f", 0.0446, 0.202, 0.4649], ["O", "8f", 0.1034, 0.3767, 0.2596], ["O", "8f", 0.1171, 0.3886, 0.8249], ["O", "8f", 0.145, 0.1682, 0.8769], ["O", "8f", 0.1692, 0.005, 0.6185], ["O", "8f", 0.2218, 0.1936, 0.3064]], "relaxed_in": "r²SCAN", "starting_structure": "a measured one from the Crystallography Open Database"}, "ground_state": {"method": "r²SCAN", "program": "dft", "energy_above_hull_meV_per_atom": 0, "band_gap_eV": 1.15, "magnetic_order": "antiferromagnetic"}, "run_times": {"this_property": ["HSE06 single point with band energies (80 atoms, 4 k-points, bands at 2 k-points, spin-polarised): 2.0 min on 32 vCPUs (AMD EPYC)."]}}